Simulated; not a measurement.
{"formula": "BiCu3Mn4O12", "space_group": "Im-3", "property": "relaxed structure and formation energy", "method": {"name": "r²SCAN+U (U = 1.7 eV on Mn)", "program": "dft", "known_error": "On oxides and halides with a U in our tests, it missed measured formation enthalpies by 0.03 eV per atom and volumes by 1% on average. Its competing phases and elements may have used any of our builds. Put on one zero, their energies agreed within 0.13 meV per atom in nine of ten, but about one magnetic run in fifty ended in another state."}, "notes": ["The values with spin–orbit coupling rest on a further run, with no atom moved and the spins started along c. All the others leave it out. In our tests on four compounds of Pb, formation energies lay 0.12 eV per atom below measured enthalpies on average without the coupling, and 0.03 below with it.", "The hull is built from a list of measured and predicted phases of these elements, in the same method. Most of those were relaxed by a learned potential and then loosely by DFT, which in a few left the potential's cell as it was.", "The energies of the metals with a U, and of O₂, F₂ and Cl₂, each have a shift that is fitted to measured formation enthalpies.", "The states at the Fermi level are averaged over about 0.1 eV.", "The formation energy is relative to rhombohedral Bi, fcc Cu, Mn's fitted energy and O₂'s fitted energy.", "Our list of phases has no other structure of this formula, so none was compared.", "The relaxed crystal is itself among the listed phases, one from the Materials Project.", "r²SCAN binds monovalent Cu in oxides too weakly against divalent Cu and the metal, by about 0.1 eV for each Cu atom in our test against measurement. So it makes Cu₂O unstable against CuO and Cu, though the real one is stable.", "r²SCAN+U can choose the wrong magnetic order, or give one to a crystal that really has none."], "caution": "Some of these results are doubtful; see the notes after them.", "values": {"formation_energy_eV_per_atom": -1.507, "energy_above_hull_meV_per_atom": 23, "band_gap_eV": 0.0, "states_at_fermi_level_per_eV_per_atom": 0.16, "unenhanced_sommerfeld_coefficient_mJ_per_K2_per_mol_of_atoms": 0.39, "density_g_per_cm3": 6.93, "volume_Å3_per_atom": 9.73, "magnetic_order": "ferrimagnetic", "kind_of_order_is_decided_in_this_method": true, "net_moment_μB_per_formula_unit": 10.0, "formation_energy_with_spin_orbit_eV_per_atom": -1.48, "band_gap_with_spin_orbit_eV": 0.0, "states_at_fermi_level_with_spin_orbit_per_eV_per_atom": 0.16, "dimensions_of_bonding": 3, "is_polar": false, "nearest_neighbours_Å": {"Mn–O": 1.93, "Cu–O": 1.95, "Bi–O": 2.57}, "neighbours": {"Bi": "12 O at 2.57 Å [BiO₁₂ icosahedron]", "Cu": "8 O (4 at 1.95 and 4 at 2.75 Å) [CuO₄ square, angles 85 to 95°; 4 more O at 3.21 Å]", "Mn": "6 O at 1.93 Å [MnO₆ octahedron]", "O": "2 Mn at 1.93 Å, 2 Cu at 1.95 and 2.75 Å and 1 Bi at 2.57 Å"}, "shortest_distances_of_other_pairs_Å": {"Bi–Mn": 3.16, "Cu–Mn": 3.16, "Bi–Cu": 3.65, "Cu–Cu": 3.65, "Mn–Mn": 3.65}, "lowest_mixture_of_other_formulas": [{"formula": "BiMn2O5", "space_group": "Pbam", "share_of_atoms": 0.4, "formation_energy_eV_per_atom": -1.814, "structure_is_from": "the Materials Project"}, {"formula": "CuO", "space_group": "C2/c", "share_of_atoms": 0.3, "formation_energy_eV_per_atom": -0.845, "structure_is_from": "the Materials Project"}, {"formula": "MnO2", "space_group": "P4_2/mnm", "share_of_atoms": 0.3, "formation_energy_eV_per_atom": -1.836, "structure_is_from": "the Materials Project"}], "energy_above_that_mixture_meV_per_atom": 23}, "structure": {"cell": {"a": 7.3}, "sites": [["Bi", "2a", 0, 0, 0], ["Cu", "6b", 0, 0.5, 0.5], ["Mn", "8c", 0.25, 0.25, 0.25], ["O", "24g", 0, 0.1801, 0.3022]], "relaxed_in": "r²SCAN+U (U = 1.7 eV on Mn)", "before_relaxation": {"source": "a calculated one from the Materials Project", "space_group": "C2/m", "cell": {"a": 10.551, "b": 7.357, "c": 7.286, "beta": 132.85}, "sites": [["Bi", "2a", 0, 0, 0], ["Cu", "2b", 0, 0.5, 0], ["Cu", "2c", 0, 0, 0.5], ["Cu", "2d", 0, 0.5, 0.5], ["Mn", "4e", 0.25, 0.25, 0], ["Mn", "4f", 0.25, 0.25, 0.5], ["O", "4i", 0.1659, 0, 0.8617], ["O", "4i", 0.1712, 0, 0.4755], ["O", "8j", 0.0153, 0.3132, 0.8419], ["O", "8j", 0.196, 0.324, 0.6981]]}}, "notes_on_the_results": {"notes": ["DFT reaches this structure both by itself and after a learned potential has taken the relaxation's first steps. No distortion of lower symmetry was looked for, except any that an order of spins or orbitals brings, so the crystal may be unstable against one.", "The crystal's relaxation began in space group C2/m with 20 atoms in the primitive cell, and ended within 0.03 Å of the higher symmetry of space group Im-3.", "Through its 12 O, Bi shares faces with 8 Mn, edges with 6 Cu, and corners with 12 Cu. Through its 8 O, Cu shares edges with 2 Bi, 4 Cu and 8 Mn, and corners with 4 Bi. Through its 6 O, Mn shares faces with 2 Bi, edges with 6 Cu, and corners with 6 Mn (Mn–O–Mn 142°).", "Occupations of the d shells' natural orbitals, out of 1 for each spin, with U = 1.7 eV on Mn: Mn, majority 1.00, 0.99 × 2, 0.57 × 2 and minority 0.26 × 2, 0.12, 0.11 × 2.", "The electrons with a U may settle in several states, and this is the lowest that a search found in this cell.", "The crystal comes out as a metal with its U, which suits insulators: a U favours moments, and an order of charges or orbitals that would open a gap can be missed."]}, "run_times": {"relaxation_and_ground_state": ["The learned potential PET-OMat, first guess at the structure, which DFT may not use (20 atoms): 8 s on 4 vCPUs (AMD EPYC).", "r²SCAN+U single point, 17 runs (20 atoms, spin-polarised): from 16 s (3×3×3 k-mesh, light settings) to 64 s (45 k-points) on 4 vCPUs (Intel Xeon), summing to 10 min.", "r²SCAN+U single point, 21 runs (spin-polarised, light settings): from 15 s (20 atoms, 192 k-points) to 78 s (40 atoms, 96 k-points) on 16 vCPUs (Intel Xeon), summing to 12 min.", "r²SCAN+U search for the lowest filling of the orbitals, 3 runs (20 atoms, 16 k-points, spin-polarised, light settings): 27 s to 1.7 min each on 4 vCPUs (Intel Xeon), summing to 3.9 min.", "r²SCAN+U relaxation, 5 runs (20 atoms, spin-polarised): from 18 s (72 k-points, 7 steps) to 2.0 min (500 k-points, 4 steps) on 16 vCPUs (Intel Xeon), summing to 6.5 min.", "r²SCAN+U single point (20 atoms, 45 k-points, spin-polarised): 1.8 min on 4 vCPUs (Intel Xeon).", "r²SCAN+U relaxation (20 atoms, 192 k-points, spin-polarised, 10 steps): 7.5 min on 16 vCPUs (Intel Xeon).", "r²SCAN+U single point with band energies, 3 runs (20 atoms, 500 k-points, spin-polarised): from 36 s (bands at 14 k-points) to 86 s (bands at 228 k-points) on 16 vCPUs (Intel Xeon), summing to 2.9 min.", "r²SCAN+U single point with density of states (20 atoms, 108 k-points, 864-point k-mesh for the density of states, spin-polarised): 20 s on 16 vCPUs (Intel Xeon).", "r²SCAN+U+SOC single point with density of states (20 atoms, 108 k-points, 864-point k-mesh for the density of states): 2.2 min on 16 vCPUs (Intel Xeon).", "Together these used 9.3 vCPU-hours."]}}